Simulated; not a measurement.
{"formula": "NaTlTiF6", "space_group": "P312", "property": "relaxed structure and formation energy", "method": {"name": "r²SCAN", "program": "our DFT code", "known_error": "On oxides and halides in our tests, it missed measured formation enthalpies by 0.07 eV per atom and volumes by 1% on average. Its competing phases and elements may have used any of our builds. Put on one zero, their energies agreed within 0.13 meV per atom in nine of ten, but about one magnetic run in fifty ended in another state."}, "notes": ["A learned potential took the relaxation's first steps, and DFT finished it. No distortion of lower symmetry was looked for, except any that an order of spins or orbitals brings, so the crystal may be unstable against one.", "The values with spin–orbit coupling rest on a further run, with no atom moved. All the others leave it out. In our tests on six compounds, our DFT code and VASP differed by 0.01 eV per atom on average in the coupling's effect on the formation energy.", "The hull is built from a list of measured and predicted phases of these elements, in the same method. Most of those were relaxed by a learned potential and then loosely by DFT, which in a few left the potential's cell as it was.", "In our tests the cohesive energies of 22 transition metals missed by 0.4 eV per atom on average, and a compound carries its elements' errors in proportion.", "Without spin–orbit coupling, which lowers free atoms of Tl, Pb, Bi and Po, the cohesive energy is too high.", "The formation energy is relative to bcc Na, hcp Tl, ω-Ti (lower in r²SCAN than its usual form) and F₂ molecules.", "Our list of phases has no other structure of this formula, so none was compared.", "The gap of a halide in r²SCAN is typically 25 to 35% too narrow, by our tests."], "values": {"formation_energy_eV_per_atom": -3.211, "energy_above_hull_meV_per_atom": 22, "cohesive_energy_eV_per_atom": 4.67, "band_gap_eV": 3.93, "gap_is_direct": false, "least_direct_gap_eV": 3.99, "density_g_per_cm3": 4.09, "volume_Å3_per_atom": 17.56, "magnetic_order": "none", "formation_energy_with_spin_orbit_eV_per_atom": -3.188, "band_gap_with_spin_orbit_eV": 3.91, "least_direct_gap_with_spin_orbit_eV": 3.97, "dimensions_of_bonding": 3, "is_polar": false, "nearest_neighbours_Å": {"Ti–F": 1.88, "Na–F": 2.28, "Tl–F": 2.8}, "neighbours": {"Na": "6 F at 2.28 Å", "Tl": "6 F at 2.80 Å [TlF₆ octahedron, angles 85 to 103°]", "Ti": "6 F at 1.88 Å [TiF₆ octahedron, angles 85 to 94°]", "F": "1 Ti at 1.88 Å, 1 Na at 2.28 Å and 1 Tl at 2.80 Å"}, "shortest_distances_of_other_pairs_Å": {"Na–Ti": 3.28}, "lowest_mixture_of_other_formulas": [{"formula": "Na2TiF6", "space_group": "P321", "share_of_atoms": 0.5, "formation_energy_eV_per_atom": -3.466, "structure_is_from": "the Materials Project"}, {"formula": "Tl2TiF6", "space_group": "P-3m1", "share_of_atoms": 0.5, "formation_energy_eV_per_atom": -2.999, "structure_is_from": "the Materials Project"}], "energy_above_that_mixture_meV_per_atom": 22}, "structure": {"cell": {"a": 5.678, "c": 5.662}, "sites": [["Na", "1a", 0, 0, 0], ["Tl", "1d", "1/3", "2/3", 0.5], ["Ti", "1e", "2/3", "1/3", 0], ["F", "6l", 0.3855, 0.0726, 0.811]], "relaxed_in": "r²SCAN", "before_relaxation": {"source": "a calculated one from the Alexandria database", "space_group": "P312", "cell": {"a": 5.793, "c": 5.678}, "sites": [["Na", "1a", 0, 0, 0], ["Tl", "1d", "1/3", "2/3", 0.5], ["Ti", "1e", "2/3", "1/3", 0], ["F", "6l", 0.3876, 0.0744, 0.8098]]}}, "notes_on_the_results": {"notes": ["Through its 6 F, Na shares edges with 3 Ti, and corners with 6 Tl. Through its 6 F, Tl shares corners with 6 Na and 6 Ti. Through its 6 F, Ti shares edges with 3 Na, and corners with 6 Tl.", "No moments survive from a start with parallel spins.", "The band gap is indirect, from A to L. The least direct gap lies at A."]}, "run_times": {"relaxation_and_ground_state": ["The learned potential PET-MAD, first guess at the structure, which DFT may not use (9 atoms): 12 s on 4 vCPUs (AMD EPYC).", "Our DFT code, r²SCAN single point, 2 runs (9 atoms, 4×4×4 k-mesh): 8 s and 9 s (spin-polarised) on 4 vCPUs (AMD EPYC).", "Our DFT code, r²SCAN relaxation (9 atoms, 4×4×4 k-mesh, 7 steps): 15 s on 4 vCPUs (Intel Xeon).", "Our DFT code, r²SCAN relaxation (9 atoms, 7×7×7 k-mesh, 2 steps): 7 s on 16 vCPUs (AMD EPYC).", "Our DFT code, r²SCAN single point with band energies, 3 runs (9 atoms, 4×4×4 k-mesh): from 12 s (bands at 13 k-points) to 19 s (bands at 72 k-points) on 4 vCPUs (Intel Xeon), summing to 45 s.", "Our DFT code, r²SCAN+SOC single point with band energies (9 atoms, 4×4×4 k-mesh, bands at 9 k-points): 17 s on 4 vCPUs (AMD EPYC).", "Together these used 8.9 vCPU-minutes."]}}